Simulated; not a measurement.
{"reaction": "GeF3(OH) → GeF2(OH) + F", "what": "Loss of F from trifluoro(hydroxy)germane as a radical, in the gas", "ligands": {"OH": "hydroxo"}, "about": "Each species is calculated as one uncharged molecule in vacuum, in its lowest form found, whatever its form in a real solid, liquid or vapour. Molecules are chosen to fill series, and some have never been made.", "series": ["Loss of F from MF3(OH) as a radical, in the gas", "Loss of X from Ge(OH)X3 as a radical, in the gas", "Loss of F from GeF3Z as a radical, in the gas", "Loss of F from GeFₙ(OH)₄₋ₙ as a radical, in the gas"], "method": {"program": "The DFT code, in Gaussian basis sets, with all electrons and scalar relativity (X2C).", "structures": "Shapes, conformers and spins were searched with the learned potential OrbMol-v2. The lowest few of each spin were then relaxed in PBE0-D3(BJ), which also gave the harmonic vibrations. That used x2c-TZVPPall on C and H, and the energies' basis on other atoms.", "energies": "Single points on those structures, each with a search for lower electronic states, in x2c-TZVPPall (quadruple zeta from K on) with added diffuse functions, and with no counterpoise correction. Open shells are unrestricted, and so is a singlet where that lowers it. Each species has the spin that is lowest in ωB97M-V, which is the main method. ωB97M(2) is a double hybrid.", "CCSD(T)": "On restricted Hartree–Fock orbitals, in x2c-TZVPPall, plus MP2's change on going to x2c-QZVPPall with added diffuse functions. Hf to Hg instead have cc-pwCVTZ-PP and cc-pwCVQZ-PP, with core potentials. The valence is correlated, with any shells just under it, and the rest is frozen. It isn't extrapolated to a complete basis.", "thermal_terms": "An ideal gas at 1 bar, of rigid rotors with PBE0-D3(BJ)'s unscaled harmonic vibrations. The entropy of modes under about 100 cm⁻¹ is damped by Grimme's formula. Only one conformer counts, so entropies and free energies of floppy molecules are rough. All the methods share these terms, and the spin–orbit shift.", "charges_and_bond_orders": "Intrinsic charges and spin populations come from the DFT code's own form of intrinsic atomic orbitals, and bond orders are Wiberg–Mayer indices in similar orbitals.", "spin_orbit_coupling": "Only degenerate radicals' first-order lowering is counted, from their PBE0 orbitals, or for a free atom from the DFT code's built-in PBE atom."}, "check_against_measurements": "On 36 measured main-group bond enthalpies (nearly all to H, halogens or alkyls, and none of them to Ga or In), ωB97M-V is off by a mean of 10 kJ/mol (3.1%), and passes the marks that were set beforehand. Its changes between like molecules are 18% off, and 40 of the 40 clear ones have the right sign. The other methods' mean errors are PBE0-D3(BJ) 4.7% on 39, r²SCAN-D4 5.4% on 39, ωB97M(2) 3.3%, CCSD(T) 3.3% on 38. Cases that the two ωB97M functionals were probably fitted to don't count for those.", "check_of_the_search": "Of 139 random reactions that were searched again, with 2.5 times the effort and other random starts, 0 of 263 species and 2 of 32 saddles came out over 4 kJ/mol lower. The largest fall in a barrier was 41 kJ/mol (13%). The reaction enthalpies moved by a mean of 0.1 kJ/mol (0.04%). That leaves out 1 whose repeat hadn't ended.", "products_less_reactants": {"enthalpy_at_298_K_kJ_per_mol": {"ωB97M-V": 514.5, "PBE0-D3(BJ)": 504.1, "r²SCAN-D4": 509.9, "ωB97M(2)": 522.6, "CCSD(T)": 531.4}, "agreement": "The 5 values agree on its sign. They span 27 kJ/mol, or 5% of ωB97M-V's.", "its_parts_kJ_per_mol": {"ωB97M-V electronic energy": 521.4, "spin–orbit shift": -1.7, "PBE0-D3(BJ) zero-point energy": -8.7, "heating to 298 K": 3.5}, "PBE0-D3(BJ)_entropy_at_298_K_J_per_mol_K": 146, "ωB97M-V_Gibbs_energy_at_1_bar_kJ_per_mol": {"298 K": 471, "500 K": 440, "700 K": 410}, "D3(BJ)_dispersion's_part_of_PBE0's_value_kJ_per_mol": 1.6}, "the_broken_bond_in_PBE0-D3(BJ)": {"ligand": "F", "distances_Å": {"Ge–F": 1.698}, "bond_order": 0.69, "relaxed_force_constant_N_per_m": 490, "ligand's_intrinsic_charge_e": -0.53, "ligand's_Bader_charge_e": -0.7, "electronic_energy_to_part_the_unrelaxed_fragments_kJ_per_mol": 519, "their_relaxation_afterwards_kJ_per_mol": {"the rest": -9, "the ligand": 0}}, "ceilings_on_the_rate": {"method": "A rough ceiling, as no path was searched: the equilibrium constant, times the rate at which the two products would rejoin if every collision of hard spheres 5 Å across did so, and at most kT/h. A barrier to rejoining, a change of spin or the need to line up makes the real rate lower, perhaps by powers of ten. It's the forward rate alone, in the high-pressure limit, so a small molecule at a reactor's pressure can be far slower, and a surface far faster. The rates aren't checked against measurements, and an error of 10 kJ/mol changes one 8-fold at 300 °C. The methods share their entropies, whose error can be tenfold too, and isn't in the spread.", "200 °C": {"log10_of_the_rate_per_s": {"ωB97M-V": -39.1, "PBE0-D3(BJ)": -37.9, "r²SCAN-D4": -38.6, "ωB97M(2)": -40.0, "CCSD(T)": -41.0}, "spread_across_methods_in_powers_of_ten": 3.0, "in_ωB97M-V": {"set_by": "the products' parting", "ΔH_kJ_per_mol": 515, "log10_of_the_prefactor_of_exp(−ΔH/RT)_per_s": 17.8}}, "300 °C": {"log10_of_the_rate_per_s": {"ωB97M-V": -29.2, "PBE0-D3(BJ)": -28.2, "r²SCAN-D4": -28.8, "ωB97M(2)": -29.9, "CCSD(T)": -30.7}, "spread_across_methods_in_powers_of_ten": 2.5, "in_ωB97M-V": {"set_by": "the products' parting", "ΔH_kJ_per_mol": 515, "log10_of_the_prefactor_of_exp(−ΔH/RT)_per_s": 17.8}}, "400 °C": {"log10_of_the_rate_per_s": {"ωB97M-V": -22.2, "PBE0-D3(BJ)": -21.4, "r²SCAN-D4": -21.9, "ωB97M(2)": -22.8, "CCSD(T)": -23.5}, "spread_across_methods_in_powers_of_ten": 2.1, "in_ωB97M-V": {"set_by": "the products' parting", "ΔH_kJ_per_mol": 515, "log10_of_the_prefactor_of_exp(−ΔH/RT)_per_s": 17.8}}}, "species": [{"species": "GeF3(OH)", "name": "trifluoro(hydroxy)germane", "formula": "HF3GeO", "spin": "singlet", "starts_relaxed": {"by the learned potential": 24, "by DFT, until clearly higher": 4}, "in_PBE0-D3(BJ)": {"bonds_to_the_centre": [{"ligand": "F", "count": 3, "distances_Å": {"Ge–F": 1.698}, "bond_order": 0.69, "relaxed_force_constant_N_per_m": 490, "ligand's_intrinsic_charge_e": -0.53}, {"ligand": "OH", "count": 1, "distances_Å": {"Ge–O": 1.723}, "bond_order": 0.87, "relaxed_force_constant_N_per_m": 477, "ligand's_intrinsic_charge_e": -0.38}], "angles_degrees": {"F–Ge–F": [106, 108, 109], "F–Ge–O": [108, 113]}, "centre's_charge_e": {"intrinsic": 1.95, "Bader": 2.67}, "dipole_moment_D": 2.23, "highest_filled_level_eV": -10.77, "orbital_gap_eV": 9.09, "zero_point_energy_kJ_per_mol": 54.9, "entropy_at_298_K_J_per_mol_K": 338, "strongest_harmonic_infrared_bands_[cm⁻¹,km/mol]": [[765, 118], [781, 99], [796, 139], [946, 82], [3892, 122]], "atoms_Å": "Ge 0.000 0.000 0.000; F -0.907 -1.305 0.599; F -0.853 0.710 -1.273; F 0.105 1.127 1.265; O 1.542 -0.482 -0.600; H 2.089 -0.929 0.050"}}, {"species": "GeF2(OH)", "name": "difluoro(hydroxo)germanium", "formula": "HF2GeO", "spin": "doublet", "⟨S²⟩_in_ωB97M-V": 0.754, "starts_relaxed": {"by the learned potential": 24, "by DFT, until clearly higher": 3}, "in_PBE0-D3(BJ)": {"bonds_to_the_centre": [{"ligand": "F", "count": 1, "distances_Å": {"Ge–F": 1.72}, "bond_order": 0.73, "relaxed_force_constant_N_per_m": 438, "ligand's_intrinsic_charge_e": -0.52}, {"ligand": "F", "count": 1, "distances_Å": {"Ge–F": 1.732}, "bond_order": 0.71, "relaxed_force_constant_N_per_m": 412, "ligand's_intrinsic_charge_e": -0.53}, {"ligand": "OH", "count": 1, "distances_Å": {"Ge–O": 1.761}, "bond_order": 0.92, "relaxed_force_constant_N_per_m": 377, "ligand's_intrinsic_charge_e": -0.37}], "angles_degrees": {"F–Ge–F": [106], "F–Ge–O": [105, 109]}, "centre's_charge_e": {"intrinsic": 1.42, "Bader": 1.96}, "centre's_intrinsic_spin_population": 0.66, "dipole_moment_D": 2.84, "highest_filled_level_eV": -8.01, "orbital_gap_eV": 3.6, "zero_point_energy_kJ_per_mol": 46.2, "entropy_at_298_K_J_per_mol_K": 326, "strongest_harmonic_infrared_bands_[cm⁻¹,km/mol]": [[145, 58], [699, 105], [712, 129], [904, 82], [3873, 113]], "atoms_Å": "Ge 0.000 0.000 0.000; F -0.020 -1.718 -0.074; F -1.387 0.536 -0.888; O -0.239 0.373 1.704; H -0.476 1.293 1.853"}}, {"species": "F", "name": "fluorine atom", "formula": "F", "smiles": "[F]", "spin": "doublet", "⟨S²⟩_in_ωB97M-V": 0.752}], "run_times": ["search over shapes, conformers and spins, with the learned potential OrbMol-v2, 2 runs (5 to 6 atoms): 18 to 27 s each on 4 vCPUs (AMD EPYC).", "PBE0-D3(BJ) relaxations and vibrations, in the DFT code, 3 runs (1 to 6 atoms): 4 to 265 s each on 4 vCPUs (AMD EPYC).", "single points in four functionals, with PBE0's charges and bond orders, in the DFT code, 3 runs (1 to 6 atoms): 3 to 56 s each on 4 vCPUs (AMD EPYC).", "CCSD(T) in a triple-zeta basis, and MP2 in a quadruple-zeta one, in the DFT code, 2 runs (5 to 6 atoms): 30 to 47 s each on 8 vCPUs (AMD EPYC).", "CCSD(T) in a triple-zeta basis, and MP2 in a quadruple-zeta one, in the DFT code (1 atoms): 4 s on 4 vCPUs (AMD EPYC).", "PBE0-D3(BJ) single points of the two unrelaxed fragments, in the DFT code (5 atoms): 5 s on 4 vCPUs (AMD EPYC)."]}